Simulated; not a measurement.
{"formula": "MgHf4SnC2", "space_group": "P-6m2", "property": "plasma frequency and Fermi velocity", "method": {"name": "r²SCAN", "program": "The DFT code and BoltzTraP2 26.3.1", "known_error": "In our tests on 28 metals, its plasma frequencies missed the measured ones by 13% in the median and were mostly too high, most of all in the magnets Fe and FeSn, at 1.7 and 2.6 times the measured."}, "notes": ["BoltzTraP2 interpolated the bands from 735 irreducible k-points. The sums over the Fermi surface are at 300 K, without spin–orbit coupling. The plasma frequency is Drude's, unscreened. All electrons are taken to have one mean free path λ, which isn't calculated. Correlations that make electrons heavier are left out."], "structure": {"cell": {"a": 3.31, "c": 14.999}, "sites": [["Mg", "1a", 0, 0, 0], ["Hf", "2g", 0, 0, 0.3399], ["Hf", "2h", "1/3", "2/3", 0.1766], ["Sn", "1d", "1/3", "2/3", 0.5], ["C", "2i", "2/3", "1/3", 0.2584]], "relaxed_in": "r²SCAN", "starting_structure": "a calculated one from the Open Quantum Materials Database"}, "values": {"plasma_frequency_eV": 3.82, "rms_fermi_velocity_1e5_m_per_s": 5.88, "resistivity_times_mean_free_path_1e-16_ohm_m2": 20.8, "lowest_plasma_frequency_eV": 1.65, "highest_plasma_frequency_eV": 4.53, "resistivity_times_mean_free_path_along_best_axis_1e-16_ohm_m2": 15.2, "resistivity_times_mean_free_path_along_worst_axis_1e-16_ohm_m2": 77.7}, "ground_state": {"method": "r²SCAN", "program": "dft", "energy_above_hull_meV_per_atom": 39, "magnetic_order": "none"}, "notes_on_the_results": {"notes": ["The plasma frequency is 4.53 eV in the ab plane and 1.65 along c, with a root mean square of 3.82. On their own k-mesh, these sums have 0.29 states per eV and atom at the Fermi level.", "The resistivity times λ is 15.2 × 10⁻¹⁶ Ω m² in the ab plane and 77.7 along c, with a harmonic mean of 20.8."]}, "run_times": {"this_property": ["r²SCAN single point with band energies, 2 runs (8 atoms, 432 k-points): 28 s (bands at 72 k-points) and 29 s (bands at 132 k-points) on 4 vCPUs (AMD EPYC).", "r²SCAN single point with band energies, 5 runs (8 atoms, 432 k-points): from 16 s to 24 s (both of those: bands at 320 k-points) on 16 vCPUs (AMD EPYC), summing to 1.7 min.", "BoltzTraP2, band interpolation and Boltzmann transport, 4 runs (8 atoms, 5 bands): from 5 s (132 irreducible k-points) to 9 s (735 irreducible k-points) on 4 vCPUs (AMD EPYC), summing to 27 s.", "Together these used 33 vCPU-minutes."]}}